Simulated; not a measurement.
{"material": "amorphous Al₇₅Hf₂₅ oxide", "nominal_atomic_percent": {"Al": 28.57, "Hf": 9.52, "O": 61.9}, "how_its_cells_were_made": "The learned potential PET-MAD-S 1.6 cooled 6 melts of about 98 atoms (starting temperature 3600 to 4300 K) at 80 to 95 K/ps, with its pressure corrected to DFT's, to 45% of their starting temperature, and then to 300 K in a few ps. VASP, in r²SCAN+rVV10 without spin, then relaxed each glass's atoms and volume at 0 K. Springs kept the hot anions from pairing. So fast a quench leaves more disorder than a real glass has, and the composition may really crystallise or unmix.", "cell": "Number 4 of 6. One cell's values scatter about the glass's.", "atoms_in_the_cell": {"Al": 28, "Hf": 9, "O": 60}, "structure": {"method": "A learned potential's quench, last relaxed in r²SCAN+rVV10 by our DFT code.", "cubic_cell_side_angstrom": 10.281, "positions_angstrom": {"Al": [[2.95, 1.18, 4.48], [0.17, 0.32, 9.59], [1.47, 4.22, 0.63], [7.99, 9.79, 7.08], [8.78, 7.0, 7.58], [4.2, 9.11, 2.67], [8.29, 2.78, 0.09], [9.71, 4.83, 8.67], [5.68, 2.98, 0.76], [4.41, 5.87, 6.68], [7.69, 3.34, 3.17], [5.6, 0.84, 6.48], [3.94, 4.97, 9.35], [1.09, 5.86, 3.27], [5.9, 0.2, 0.55], [8.35, 8.27, 10.01], [6.87, 4.42, 8.17], [5.18, 8.24, 5.77], [7.25, 8.12, 2.09], [1.69, 7.27, 7.77], [1.96, 1.18, 1.78], [0.72, 3.07, 3.48], [6.51, 6.02, 4.14], [4.3, 8.13, 8.99], [5.82, 1.31, 3.4], [9.37, 5.56, 1.56], [8.64, 2.19, 7.4], [2.18, 8.58, 5.0]], "Hf": [[4.02, 4.1, 3.62], [0.71, 0.49, 6.55], [8.83, 0.67, 2.16], [1.45, 8.11, 0.56], [2.06, 3.92, 6.56], [3.25, 1.64, 9.1], [9.32, 7.85, 4.38], [9.2, 4.48, 5.42], [4.24, 6.34, 1.48]], "O": [[6.73, 3.43, 9.62], [5.59, 6.54, 5.51], [1.07, 4.45, 4.76], [7.91, 8.37, 8.25], [4.6, 4.35, 0.66], [0.41, 1.41, 2.72], [8.17, 6.95, 0.98], [5.58, 2.92, 2.7], [5.47, 7.85, 2.04], [4.68, 1.59, 0.27], [9.3, 3.21, 3.9], [4.44, 7.73, 7.27], [4.82, 1.3, 4.87], [9.36, 0.4, 8.04], [2.67, 5.88, 7.22], [3.03, 8.08, 1.78], [6.32, 9.49, 6.1], [5.2, 4.94, 7.94], [3.93, 8.62, 4.52], [2.88, 5.56, 2.95], [7.43, 9.4, 0.74], [7.09, 1.63, 0.95], [3.89, 4.44, 5.55], [4.71, 6.64, 9.79], [0.76, 4.32, 2.24], [2.5, 8.05, 9.13], [1.56, 10.2, 0.61], [2.55, 2.65, 3.45], [5.62, 10.22, 2.38], [0.09, 6.76, 8.3], [8.77, 6.53, 5.91], [7.36, 7.48, 3.75], [9.23, 9.3, 5.84], [8.93, 9.1, 2.8], [9.15, 3.09, 8.85], [7.56, 1.52, 3.53], [10.19, 4.85, 0.04], [2.07, 2.54, 0.58], [7.21, 1.17, 7.14], [1.1, 7.41, 4.28], [7.28, 4.51, 4.41], [0.52, 6.8, 1.72], [8.1, 5.66, 8.5], [5.38, 5.46, 2.94], [0.23, 4.48, 7.15], [8.23, 3.95, 1.57], [2.51, 5.55, 0.11], [3.19, 0.36, 2.81], [1.66, 10.23, 4.78], [9.47, 5.87, 3.52], [9.47, 1.36, 0.38], [9.97, 8.9, 10.03], [4.37, 1.08, 7.63], [1.63, 8.61, 6.67], [9.89, 2.09, 6.16], [5.01, 9.49, 9.73], [2.26, 1.98, 6.02], [7.78, 3.71, 6.8], [2.99, 3.55, 8.48], [1.5, 0.79, 8.44]]}}, "density": {"method": "The volume that VASP's r²SCAN+rVV10 gave after the learned potential's quench.", "known_error": "It was 4% from the measured density (root mean square) in 45 oxide glasses and dense films.", "g_per_cm3": 5.08}, "thermal_conductivity": {"method": "Calculated by the harmonic theory of Allen and Feldman, in r²SCAN+rVV10 without spin, by our plane-wave PAW DFT code. That relaxed the cell's atoms again at its volume, to 0.003 eV/Å, and found its force constants by perturbation theory, at 500 eV and Γ. They were interpolated to 4×4×4 wavevectors, with the long-ranged forces of the Born charges. A mode's diffusivity sums its couplings to the others by the heat flux, and we gave that sum's delta function a Gaussian's standard deviation of 1.5 meV, which is four spacings of the lower half of the modes. The modes have Bose–Einstein statistics, and the structure is frozen at every temperature. Anharmonicity, the long free paths of sound waves, any electrons' heat and a film's interfaces are left out.", "known_error": "It usually reads low, and it failed its check on films. For about 55 bulk oxide glasses at room temperature, it gave a median 0.8 of the measured value, and 0.65 to 1.1 for eight in ten. About a quarter of those were measured as diffusivities, which we multiplied by our own heat capacities. For 19 oxide and nitride films the median was 0.8 too, but that range was 0.5 to 1.6, and it predicted the changes between one laboratory's films no better than assuming none. In–Zn and In–Ga–Zn oxides read 0.45 to 0.75, and no oxide of Hf or Zr could be checked. Other temperatures are nearly unchecked, and the cold values can be much lower still, as Si₃N₄'s was at 100 K.", "at_300_k_w_per_m_k": 1.08, "along_x_y_and_z_at_300_k_w_per_m_k": [1.06, 1.08, 1.09], "by_temperature_w_per_m_k": {"100 K": 0.399, "150 K": 0.637, "200 K": 0.827, "250 K": 0.97, "300 K": 1.08, "400 K": 1.21, "500 K": 1.29, "600 K": 1.34}}, "dielectric_response": {"method": "Perturbation theory in r²SCAN+rVV10 by our DFT code, on a shifted 2×2×2 mesh, with the ions' part from the harmonic modes at Γ. One soft mode can dominate that part in a cell.", "known_error": "These weren't themselves checked against measurements. In 356 oxide cells both constants were a median 2% above those of a method in VASP, whose static constant erred by about 25% against measured oxides. That one was 1.6 to 1.8 times too high for five of nine films with much La or Zr, and only 0.4 to 0.6 of the four highest measured constants, those of Nb₂O₅, SrTa₂O₆, LaLuO₃ and a bismuth borate.", "electronic_dielectric_constant": 3.23, "static_dielectric_constant": 10.7, "mean_born_charges_e": {"Al": 2.86, "Hf": 4.58, "O": -2.02}}, "run_times": ["r²SCAN+rVV10 relaxation, perturbation theory with a field and Allen–Feldman sums in our DFT code (97 atoms): 455 s on 16 vCPUs (AMD EPYC)."]}